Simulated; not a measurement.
{"property": "capture of carriers at a defect's level", "host": "monoclinic HfO₂", "formula": "HfO2", "space_group": "P2_1/c", "defect": "Si on a site of Hf next to an interstitial O", "symbol": "Si_Hf–O_i", "level": "(+2/+1)", "method": "Every value is calculated by DFT, and not measured, in our plane-wave PAW DFT code. Each is under its method's name: the screened hybrid HSE06; DD-r²SCAN, which is r²SCAN with a share of 1/ε∞ = 0.22 of unscreened exact exchange; the middle-range hybrid HISS; or plain r²SCAN, whose gap is too narrow. The cell has 144 sites, on r²SCAN's lattice, with one mean-value k-point and smooth cutoffs centred on 510 eV (HSE06 and HISS) and 540 eV (DD-r²SCAN and r²SCAN). Each charge's start came from a search of many sites, shapes and spins in r²SCAN and HSE06, on an earlier build. HSE06 relaxed those starts. To find two states that a downhill path joins, one charge's structure is then given the other charge and relaxed. Each method relaxed both states at those spins, and followed each along the line through the minima, with closed shells kept unpolarised. Lower electronic states were searched for at both minima's structures, and not at the other points. The points take a looser SCF tolerance than the default, which moved a test's energy by under 0.2 meV. Where the carrier leaves its orbital on the defect, the difference of the two curves is extended as a straight line. Levels have Kumagai and Oba's correction (Phys. Rev. B 89, 195205), and count from that method's own band edges. The ions beyond the cell are added, as a second vibration that a point charge displaces, to the relaxation energies, Huang–Rhys factors, light, barriers and cross-sections. Cross-sections follow Alkauskas, Yan and Van de Walle (Phys. Rev. B 90, 075202), on each method's anharmonic curves. All take HSE06's electron–phonon coupling with the bands within 26 meV of the edge, uncorrected for the cell's charge, and a point charge's Sommerfeld factor at HSE06's harmonic mean mass. That analysis is by our own code. There is no spin–orbit coupling, dispersion term, vibrational entropy or narrowing of the gap by vibrations.", "lab_check": {"result": "This kind missed most of the marks that were set before it was compared with measurements. Only its levels passed. The figures are HSE06's, mostly for Si, Ge and GaN, and no gate oxide or silicon nitride was checked.", "levels": "Passed in HSE06 and DD-r²SCAN, and missed in the other two. 55 of 57 were found, and missed by 0.13 eV on average (10% of the gap), and by up to 0.67. DD-r²SCAN's missed by 0.13, HISS's by 0.18 and r²SCAN's by 0.28. Differences within a host missed by 0.14 eV, which is 90% of their mean size, though those over 0.2 eV had the right sign in 93% of pairs. The only three in oxides (Ga₂O₃ and ZnO) were all about 0.4 eV too shallow (34 to 71% of their depth). HSE06's gaps of GaN and AlN are 8% too narrow, and the other hybrids' 5 to 16% too wide. Oxides' gaps may be further off.", "relaxation_energies": "Missed. 20 were too large by 0.17 eV on average (53% of the measured mean), as an offset and not a factor, and the other hybrids' were larger still. In GaN about 0.07 eV of that comes from how the measured ones are defined. Changes within a host were good to 28%, and those over 0.1 eV had the right sign in 96% of pairs. Ten phonon energies were 37% too low, largely as they leave out the ions beyond the cell.", "light": "Missed. All 16 energies were too low, by 0.45 eV on average (17%; DD-r²SCAN's missed by 12% and HISS's by 11%) and by up to 1.3 in ZnO, though changes over 0.2 eV within a host all had the right sign. Ten widths in GaN were within 11% on average, but their order was unreliable.", "cross_sections": "Missed badly. 30 of 44 got a value. The 16 that release under three times their relaxation energy were off by a median factor of 10, and by up to 10⁵. The other 14 were off by a median factor of about 6,000, and by up to 10¹⁰ or more, nearly all too low, as were all 7 at attractive centres.", "barriers": "Missed. The cross-sections' own had a value for only 11, which missed by 0.02 eV on average, or as much as their size. Of the 16 classical barriers on the curves, 8 were under 0.1 eV, and the rest were 0.12 to 2.3 eV. So a high barrier or a small cross-section here doesn't show that the real capture is slow."}, "known_error": "A random sample, of 69 levels of 25 defects, was repeated in HSE06 in a cell about twice as large, at one k-point. In gaps over 2 eV the levels moved by 0.3% of the gap on average, the relaxation energies by 1.5% of their mean and the barriers by 5% of theirs. In narrower gaps those were 1.3%, 7% and 27%, the last mostly in a few cases. Cross-sections typically moved under twofold, but at worst by over 10⁵ (in Ge). By the later, fuller set of those repeats, about one in nine distances between the minima, and one in seven Huang–Rhys factors, moved by 10% or more. Searching 26 crossings in all coordinates changed their barriers by about 20% of their mean, and lowered 5 by over 0.1 eV. In a small cell, VASP's HSE06 repeated 172 sums of the two relaxation energies to 0.3% of their mean in the wider gaps, and to 0.5% in the narrower. In one more it ended in another electronic state, and was 55% higher. A barrier that rests on an extended curve is rough. Searching 61 defects again, with three times the random moves, found a lower state at 7 of their 183 stable charges (4%).", "definitions": "Q is the mass-weighted distance along the straight line from the higher charge's minimum (x = 0) to the lower's (x = 1). A charge's relaxation energy is its energy at the other's structure above its own minimum. Its phonon energy is from the cell's curvature along Q about that minimum, and its Huang–Rhys factor counts the phonons in its relaxation. A barrier on the curves is the least classical energy at which the two states meet, with the carrier at its band's edge. Tunnelling or a crossing off the line can make a real activation energy far lower, and a repulsive centre's field adds to it. Marcus's is (released − λ)²/4λ, for the mean relaxation energy λ, where the two are within twofold. A capture is inverted if it releases more than the final charge's relaxation energy. Light's energies are vertical ones, between the level and that band's edge. They're given where they lie in the gap and both charges keep the carrier on the defect, and don't show that it glows. A width is at half height, for a Gaussian. It takes one vibration along the line for all those in the cell, and so is narrower than they would give wherever soft and stiff ones both take part. A cross-section is for direct capture by many phonons alone, into one final structure, and is the coefficient over √(3kT/m), with the density-of-states mass. It leaves out capture through excited or hydrogen-like states, other vibrations, Auger capture and light, so a real one can be far larger. The carrier is taken to be in its band, though many oxides trap holes by themselves. A host's atom between the sites, with an empty site beside it, has sometimes just swung aside by about 1 Å, with its bonds whole. A small v is a vacancy.", "notes_with_values_in_HSE06_unless_they_name_another_method": ["In this host HSE06 traps a hole with no defect, about 0.11 eV from its band's edge. So a defect binds one only by as much as its level is deeper than that.", "Some of these results are doubtful; see the notes after them."], "band_gap_eV": {"HSE06": 5.72, "DD-r²SCAN": 6.58, "HISS": 6.58, "r²SCAN": 4.59}, "level_above_valence_band_eV": {"HSE06": 0.29, "DD-r²SCAN": 0.56, "HISS": 0.8, "r²SCAN": -0.37}, "distance_between_the_minima_u½Å": {"HSE06": 5.53, "DD-r²SCAN": 5.49, "HISS": 5.61, "r²SCAN": 2.48}, "longest_move_of_an_atom_Å": {"HSE06": 0.63, "DD-r²SCAN": 0.64, "HISS": 0.65, "r²SCAN": 0.26}, "part_of_each_relaxation_energy_from_ions_beyond_the_cell_eV": 0.28, "states": [{"charge": 2, "net_spin_μB": 0, "structure_in_HSE06": "One Si lies 0.66 Å from a 7-fold site of Hf, with 6 O at 1.69 to 1.94 Å. One O lies between the sites, with 2 O at 1.39 to 1.46 Å, 1 Si at 1.87 Å and 1 Hf at 2.51 Å. Those two atoms are 1.87 Å apart.", "relaxation_is_a_rough_one_from_an_extended_curve_in": "r²SCAN", "relaxation_energy_eV": {"HSE06": 1.3, "DD-r²SCAN": 1.42, "HISS": 1.98, "r²SCAN": 0.5}, "phonon_energy_meV": {"HSE06": 58, "DD-r²SCAN": 60, "HISS": 70, "r²SCAN": 24}, "Huang_Rhys_factor": {"HSE06": 21.0, "DD-r²SCAN": 22.0, "HISS": 28.0, "r²SCAN": 13.0}}, {"charge": 1, "net_spin_μB": 1, "structure_in_HSE06": "One Si lies 0.63 Å from a 7-fold site of Hf, with 6 O at 1.72 to 1.88 Å. One O lies 0.94 Å from a 3-fold site of O, with 1 O at 1.31 Å, 1 Si at 1.83 Å and 1 Hf at 2.68 Å. Those two atoms are 1.83 Å apart.", "relaxation_energy_eV": {"HSE06": 4.55, "DD-r²SCAN": 4.67, "HISS": 5.2, "r²SCAN": 0.78}, "phonon_energy_meV": {"HSE06": 29, "DD-r²SCAN": 29, "HISS": 31, "r²SCAN": 28}, "Huang_Rhys_factor": {"HSE06": 150.0, "DD-r²SCAN": 150.0, "HISS": 160.0, "r²SCAN": 21.0}}], "electron_capture": {"reaction": "Si_Hf–O_i(+2) + e⁻ → Si_Hf–O_i(+1)", "centre": "attractive", "energy_released_eV": {"HSE06": 5.43, "DD-r²SCAN": 6.02, "HISS": 5.77, "r²SCAN": 4.96}, "barrier_rests_on_an_extended_curve_in": "HSE06, DD-r²SCAN and HISS", "barrier_on_the_curves_eV": {"HSE06": "0.0 to 0.2, by where the extension begins", "DD-r²SCAN": "0.1 to 0.3, by where the extension begins", "HISS": 0.02, "r²SCAN": "over 2.5"}, "Marcus's_barrier_eV": {"r²SCAN": "over 2.5"}, "emitted_light_eV": {"HSE06": 0.88, "DD-r²SCAN": 1.35, "HISS": 0.57, "r²SCAN": 4.18}, "its_width_at_0_K_eV": {"r²SCAN": 0.45}, "doubts_on_the_cross_section": "In HISS the curves cross close to the minimum at which the coupling was taken, where a coupling that is linear in the move vanishes, so the cross-section may be off tenfold or more, mostly by being too small. An attractive centre often captures much faster through its hydrogen-like states.", "direct_multiphonon_cross_section_at_300_K_cm²": {"HISS": 2e-15}, "in_HSE06": {"coupling_eV_per_u½Å": 0.063, "coupling_taken_at": "Si_Hf–O_i(+2)", "Sommerfeld_factor_at_300_K": 21.0}}, "hole_capture": {"reaction": "Si_Hf–O_i(+1) + h⁺ → Si_Hf–O_i(+2)", "centre": "repulsive", "energy_released_eV": {"HSE06": 0.29, "DD-r²SCAN": 0.56, "HISS": 0.8, "r²SCAN": -0.37}, "Marcus's_barrier_eV": {"r²SCAN": 0.4}, "absorbed_light_that_frees_the_carrier_eV": {"HSE06": 4.84, "DD-r²SCAN": 5.23, "HISS": 6.01, "r²SCAN": 0.4}, "direct_multiphonon_cross_section_at_300_K_cm²": {"HSE06": "under 1e-24", "DD-r²SCAN": 5.4e-23, "HISS": "under 1e-24"}, "in_HSE06": {"coupling_eV_per_u½Å": 0.02, "coupling_taken_at": "Si_Hf–O_i(+2)", "Sommerfeld_factor_at_300_K": 0.0014}}, "agreement_between_methods": {"the_level_lies": {"in the gap's lower half": "HSE06, DD-r²SCAN and HISS", "outside the gap": "r²SCAN"}, "the_lower_barrier_on_the_curves_is": {"the electron's": "HISS", "the hole's": "r²SCAN"}, "the_electron's_capture_is": {"inverted": "HSE06, DD-r²SCAN, HISS and r²SCAN"}, "the_hole's_capture_is": {"not inverted": "HSE06, DD-r²SCAN, HISS and r²SCAN"}, "range_of_λ_among_the_hybrids_as_percent_of_its_mean": 21}, "atoms_in_HSE06": {"orbital_that_takes_the_carrier": "By Löwdin's projections at x = 0.5 and one k-point, which can make like atoms differ, it has 35% on O1 (mostly p), 28% on O3 (mostly p), 15% on O2 (mostly p) and 7% on O5 (mostly p), and 1% on the half of the atoms that is furthest from the defect.", "bonds_and_near_distances_that_change_most_Å_from_+2_to_+1": ["O3–O1 1.457 → 2.509", "Hf4–O1 3.375 → 2.975", "Hf3–O3 2.379 → 2.098", "Hf1–O2 2.291 → 2.529", "Hf2–O3 2.291 → 2.058", "Hf1–O1 2.505 → 2.678"], "columns": "atom | place at x = 0, in Å from the defect's middle | move to x = 1, in Å | moments at x = 0 and 1, in μB | Bader charges likewise", "nearest_atoms": ["O1 | 0.23 0.57 -0.71 | 0.57 -0.06 0.27 | 0.00 0.49 | -0.27 -0.45", "Si1 | -0.23 -0.57 0.71 | 0.03 0.02 -0.02 | 0.00 0.01 | 3.29 3.30", "O2 | 0.81 1.77 -0.34 | 0.06 -0.01 0.27 | 0.00 0.34 | -0.62 -0.47", "O3 | -0.96 1.00 -1.43 | -0.35 0.17 -0.20 | 0.00 0.02 | -0.71 -1.34", "O4 | -1.16 -1.69 1.56 | 0.00 0.00 -0.01 | 0.00 0.00 | -1.54 -1.52", "O5 | 1.35 -1.27 0.60 | 0.00 -0.13 0.10 | 0.00 0.07 | -1.49 -1.44", "O6 | 0.50 0.37 2.03 | 0.01 -0.05 0.07 | 0.00 0.00 | -1.47 -1.46", "O7 | -0.88 -1.42 -0.85 | 0.05 0.08 0.01 | 0.00 0.01 | -1.47 -1.50", "O8 | -1.60 0.75 1.05 | 0.07 -0.01 -0.03 | 0.00 0.00 | -1.48 -1.49", "Hf1 | 0.41 2.27 -2.54 | -0.15 -0.13 0.05 | 0.00 0.01 | 2.76 2.76", "O9 | 1.52 0.66 -3.10 | -0.03 -0.03 0.00 | 0.00 0.01 | -1.35 -1.35", "Hf2 | -1.92 -0.59 -2.78 | 0.02 0.12 0.04 | 0.00 0.00 | 2.77 2.78", "Hf3 | -2.33 2.47 -0.16 | 0.06 -0.07 -0.07 | 0.00 0.00 | 2.77 2.79", "Hf4 | 2.91 2.55 -0.17 | 0.01 0.03 0.00 | 0.00 0.01 | 2.77 2.75"]}, "curves_in_HSE06": {"columns": "x | Q in u½Å | the cell's energy in eV above its own minimum, of Si_Hf–O_i(+2) | of Si_Hf–O_i(+1). Brackets mark a point that the curve leaves out, as one charge's electrons are changing their state there or before it, and a dash one that wasn't obtained.", "points": ["-0.33 | -1.82 | 2.678 | –", "-0.26 | -1.46 | 1.443 | –", "-0.19 | -1.05 | 0.604 | –", "-0.17 | -0.95 | 0.472 | (5.625)", "0.00 | 0.00 | 0.000 | 4.270", "0.17 | 0.92 | 0.176 | 2.351", "0.33 | 1.84 | 0.436 | 1.253", "0.50 | 2.76 | 0.637 | 0.664", "0.67 | 3.69 | 0.783 | 0.307", "0.83 | 4.61 | 0.898 | 0.082", "1.00 | 5.53 | 1.012 | 0.000", "1.22 | 6.75 | 1.262 | 0.156", "1.43 | 7.92 | (1.738) | 0.606", "1.65 | 9.14 | (2.548) | 1.402", "1.89 | 10.43 | (3.737) | 2.599"]}, "host_crystal": {"primitive_cell_Å": ["5.1136 0.0000 -0.0068", "0.0000 5.1816 0.0000", "-0.8647 0.0000 5.2237"], "supercell_matrix": [[-1, 2, -1], [1, 2, 1], [2, -1, -1]], "nearest_image_Å": 12.4, "means_over_directions_in_r²SCAN": {"optical_permittivity": 4.55, "static_permittivity": 17.6, "mean_longitudinal_optical_phonon_meV": 83}, "masses_of_one_band_and_valley_in_HSE06": {"electron": {"density_of_states": 1.6, "harmonic_mean": 1.3}, "hole": {"density_of_states": 3.1, "harmonic_mean": 2.7}}}, "notes_on_the_results": {"notes_with_values_in_HSE06_unless_they_name_another_method": ["This Si_Hf–O_i(+2) lies 0.27 eV above the lowest that was found at that charge, and so is metastable. The level between the two charges' lowest states is at 0.56 eV from the valence band's edge.", "At the other charge's structure Si_Hf–O_i(+2) has a lower electronic state than the one whose values are given: by 0.51 eV in HSE06 (net spin 2 μB), 0.62 eV in DD-r²SCAN (net spin 2 μB) and 0.68 eV in HISS (net spin 2 μB).", "In HSE06, DD-r²SCAN and HISS an atom moves by over 0.6 Å, so one straight vibration describes the change only roughly.", "In r²SCAN an atom ended over 0.25 Å from its start, so the values are for another structure than HSE06's.", "In r²SCAN the level lies outside the gap, so one of the two charges would give up its carrier to a band.", "With no defect, this host traps two holes in HSE06 as an O–O bond, and this level is little deeper than that, if at all. "]}, "run_times": ["HSE06 relaxation and search for lower electronic states in our DFT code, 4 runs (145 atoms): 31 to 46 s each on one H100.", "HSE06 in our DFT code: both charges' relaxations, the points of both curves, and the searches for lower electronic states (145 atoms): 307 s on one H100.", "HSE06 relaxation of the perfect supercell, and band edges in the primitive cell, in our DFT code (144 atoms): 19 s on one H200.", "HSE06 electron–phonon couplings with the band edges in our DFT code (145 atoms): 79 s on one H100.", "DD-r²SCAN in our DFT code: both charges' relaxations, the points of both curves, and the searches for lower electronic states (145 atoms): 386 s on one H100.", "DD-r²SCAN relaxation of the perfect supercell, and band edges in the primitive cell, in our DFT code (144 atoms): 17 s on one H200.", "HISS in our DFT code: both charges' relaxations, the points of both curves, and the searches for lower electronic states (145 atoms): 370 s on one H100.", "HISS relaxation of the perfect supercell, and band edges in the primitive cell, in our DFT code (144 atoms): 49 s on one H200.", "r²SCAN in our DFT code: both charges' relaxations, the points of both curves, and the searches for lower electronic states (145 atoms): 1,832 s on 32 vCPUs (AMD EPYC 9755).", "r²SCAN relaxation of the perfect supercell, and band edges in the primitive cell, in our DFT code (144 atoms): 20 s on 32 vCPUs (AMD EPYC)."]}